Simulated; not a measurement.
{"formula": "Cs2NpF6", "space_group": "P-3m1", "property": "magnetic ground state among collinear orders", "method": {"name": "r²SCAN+U (U = 1 eV on Np)", "program": "dft", "known_error": "Our tests don't give its error for the magnetic order of a compound of Np or Pu, and it can choose the wrong order, or give one to a crystal that really has none."}, "notes": ["The moments are spins alone, and a site's is that within a sphere whose radius is about 0.4 of its atom's shortest bond.", "The values with spin–orbit coupling rest on a further run, with no atom moved and the spins started along c. All the others leave it out. A small change in an actinide's spin doesn't show that the coupling matters little.", "The moments on neptunium are the spins alone, without the orbital moment, which opposes the spin and is usually as large or larger. The real moments on neptunium, and their order, may be quite different, or they may vanish.", "With spin–orbit coupling a gap in r²SCAN+U is usually too narrow, so it needn't be nearer the real one than the gap without."], "caution": "Some of these results are doubtful; see the notes after them.", "values": {"magnetic_order": "ferromagnetic", "kind_of_order_is_decided_in_this_method": false, "net_moment_μB_per_formula_unit": 3.0, "magnetisation_T": 0.19, "site_moments_μB": {"Np": 2.58}, "with_spin_orbit": {"sizes_of_spin_moments_μB": {"Np": 2.45}, "net_spin_moment_μB_per_formula_unit": 2.87}, "without_it_on_the_same_k_points": {"sizes_of_spin_moments_μB": {"Np": 2.58}, "net_spin_moment_μB_per_formula_unit": 3.0}}, "structure": {"cell": {"a": 6.614, "c": 4.956}, "sites": [["Cs", "2d", "1/3", "2/3", 0.298], ["Np", "1a", 0, 0, 0], ["F", "6i", 0.1602, 0.8398, 0.7657]], "relaxed_in": "r²SCAN+U (U = 1 eV on Np)", "starting_structure": "a calculated one, made by putting other elements into a structure from the Materials Project or the Crystallography Open Database and relaxing it with the learned potential PET-OMat"}, "ground_state": {"method": "r²SCAN+U", "program": "dft", "energy_above_hull_meV_per_atom": 0}, "notes_on_the_results": {"notes": ["The lowest orders that were compared lie within 1 meV per magnetic atom of each other, so in this method the crystal would order only below about 10 K, if at all, unless other pairs of spins couple more strongly.", "The magnetic order is undecided, since the lowest states are too close to rank with confidence. One of them has opposed spins and no net moment, and the values are for another.", "This is the lowest state found from five collinear starts. With the full k-points, and relaxed only where that promised a gain, the best other state, in which the share of Np–Np pairs that are opposed is none at 4.96 Å and 2/3 at 6.61 Å, lies within 0.1 meV per Np of it.", "The electrons with a U may settle in several states, and this is the lowest that a search found in this cell. A run that starts from free atoms' orbitals, with high parallel spins, ends instead in a metal. That lies 107 meV per atom above the lowest state that a search of the orbitals finds, with both on a starting guess that a learned potential had relaxed and DFT hadn't."]}}